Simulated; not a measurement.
{"material": "amorphous Al₆₀Zr₄₀ oxide", "nominal_atomic_percent": {"Al": 22.22, "O": 62.96, "Zr": 14.81}, "how_its_cells_were_made": "The learned potential PET-MAD-S 1.6 cooled 6 melts of about 99 atoms (starting temperature 3600 to 4000 K) at 79 to 87 K/ps, with its pressure corrected to DFT's, to 45% of their starting temperature, and then to 300 K in a few ps. VASP, in r²SCAN+rVV10 without spin, then relaxed each glass's atoms and volume at 0 K. Springs kept the hot anions from pairing. So fast a quench leaves more disorder than a real glass has, and the composition may really crystallise or unmix.", "cell": "Number 2 of 6. One cell's values scatter about the glass's.", "atoms_in_the_cell": {"Al": 22, "O": 63, "Zr": 15}, "structure": {"method": "A learned potential's quench, last relaxed in r²SCAN+rVV10 by our DFT code.", "cubic_cell_side_angstrom": 10.443, "positions_angstrom": {"Al": [[5.41, 4.27, 5.14], [2.37, 5.25, 0.22], [9.3, 7.18, 1.45], [8.51, 9.73, 2.56], [10.39, 4.49, 1.26], [10.1, 7.19, 4.06], [7.52, 5.29, 0.11], [4.86, 3.65, 0.0], [9.62, 9.69, 6.45], [2.71, 6.12, 5.31], [1.71, 6.41, 2.75], [1.51, 8.13, 0.14], [9.42, 7.14, 6.85], [0.99, 5.14, 8.2], [2.45, 2.75, 8.6], [4.9, 0.84, 7.72], [6.77, 8.76, 6.77], [3.83, 5.28, 7.7], [9.4, 1.69, 2.95], [7.12, 6.33, 5.28], [5.69, 9.16, 1.23], [5.96, 7.12, 9.15]], "O": [[8.46, 0.39, 3.93], [8.65, 4.53, 1.21], [4.12, 5.17, 0.51], [9.96, 5.55, 7.27], [3.11, 10.32, 4.02], [6.63, 3.55, 10.38], [2.23, 9.84, 6.5], [3.97, 4.88, 5.91], [4.59, 6.87, 8.09], [5.99, 2.0, 6.74], [10.0, 8.23, 5.52], [7.8, 1.96, 1.91], [1.38, 1.46, 9.38], [2.11, 9.58, 0.88], [0.89, 3.39, 5.02], [0.73, 1.18, 3.97], [3.45, 7.72, 5.6], [8.57, 2.88, 9.19], [9.67, 8.58, 7.93], [6.05, 5.45, 3.94], [6.47, 5.53, 1.54], [2.33, 6.88, 1.07], [3.29, 1.83, 7.29], [3.85, 10.12, 8.85], [6.83, 8.61, 8.65], [7.9, 10.14, 6.44], [3.35, 6.1, 3.47], [8.96, 0.39, 9.48], [6.01, 1.3, 9.12], [4.83, 0.26, 1.25], [0.57, 5.14, 10.09], [8.57, 3.03, 4.08], [9.96, 0.14, 2.0], [0.88, 3.36, 7.74], [7.71, 7.18, 6.79], [10.36, 6.07, 2.26], [10.42, 2.89, 2.09], [5.12, 3.07, 1.85], [6.76, 4.72, 6.23], [2.17, 6.05, 7.08], [5.97, 2.85, 4.21], [2.61, 4.61, 8.95], [6.3, 7.95, 5.13], [1.08, 6.04, 4.5], [6.93, 5.62, 8.95], [1.89, 7.93, 8.95], [7.41, 9.7, 1.09], [8.12, 7.02, 0.19], [10.23, 8.26, 0.4], [1.81, 4.54, 1.82], [3.57, 2.54, 10.03], [4.94, 4.03, 8.45], [5.1, 8.37, 2.71], [5.33, 7.71, 0.29], [3.29, 2.44, 4.4], [2.58, 1.49, 2.01], [5.78, 0.33, 4.22], [8.63, 2.73, 6.68], [8.81, 8.04, 2.92], [8.84, 5.94, 4.75], [1.08, 8.17, 3.16], [5.14, 9.69, 6.72], [0.06, 0.73, 6.65]], "Zr": [[6.84, 3.6, 8.01], [4.79, 6.41, 2.05], [2.05, 1.14, 5.72], [4.67, 9.02, 4.65], [7.48, 1.54, 10.39], [8.62, 8.84, 9.62], [3.18, 8.47, 7.6], [4.55, 1.49, 3.09], [1.73, 3.0, 3.18], [3.15, 0.63, 0.02], [9.65, 4.15, 5.58], [7.34, 1.52, 5.27], [10.07, 1.83, 8.33], [1.41, 10.1, 2.73], [7.0, 3.79, 2.52]]}}, "density": {"method": "The volume that VASP's r²SCAN+rVV10 gave after the learned potential's quench.", "known_error": "It was 4% from the measured density (root mean square) in 45 oxide glasses and dense films.", "g_per_cm3": 4.33}, "thermal_conductivity": {"method": "Calculated by the harmonic theory of Allen and Feldman, in r²SCAN+rVV10 without spin, by our plane-wave PAW DFT code. That relaxed the cell's atoms again at its volume, to 0.003 eV/Å, and found its force constants by perturbation theory, at 500 eV and Γ. They were interpolated to 4×4×4 wavevectors, with the long-ranged forces of the Born charges. A mode's diffusivity sums its couplings to the others by the heat flux, and we gave that sum's delta function a Gaussian's standard deviation of 1.4 meV, which is four spacings of the lower half of the modes. The modes have Bose–Einstein statistics, and the structure is frozen at every temperature. Anharmonicity, the long free paths of sound waves, any electrons' heat and a film's interfaces are left out.", "known_error": "It usually reads low, and it failed its check on films. For about 55 bulk oxide glasses at room temperature, it gave a median 0.8 of the measured value, and 0.65 to 1.1 for eight in ten. About a quarter of those were measured as diffusivities, which we multiplied by our own heat capacities. For 19 oxide and nitride films the median was 0.8 too, but that range was 0.5 to 1.6, and it predicted the changes between one laboratory's films no better than assuming none. In–Zn and In–Ga–Zn oxides read 0.45 to 0.75, and no oxide of Hf or Zr could be checked. Other temperatures are nearly unchecked, and the cold values can be much lower still, as Si₃N₄'s was at 100 K.", "at_300_k_w_per_m_k": 1.19, "along_x_y_and_z_at_300_k_w_per_m_k": [1.18, 1.18, 1.19], "by_temperature_w_per_m_k": {"100 K": 0.484, "150 K": 0.738, "200 K": 0.935, "250 K": 1.08, "300 K": 1.19, "400 K": 1.32, "500 K": 1.4, "600 K": 1.45}}, "dielectric_response": {"method": "Perturbation theory in r²SCAN+rVV10 by our DFT code, on a shifted 2×2×2 mesh, with the ions' part from the harmonic modes at Γ. One soft mode can dominate that part in a cell.", "known_error": "These weren't themselves checked against measurements. In 356 oxide cells both constants were a median 2% above those of a method in VASP, whose static constant erred by about 25% against measured oxides. That one was 1.6 to 1.8 times too high for five of nine films with much La or Zr, and only 0.4 to 0.6 of the four highest measured constants, those of Nb₂O₅, SrTa₂O₆, LaLuO₃ and a bismuth borate.", "electronic_dielectric_constant": 3.69, "static_dielectric_constant": 16.6, "mean_born_charges_e": {"Al": 2.97, "O": -2.2, "Zr": 4.86}}, "run_times": ["r²SCAN+rVV10 relaxation, perturbation theory with a field and Allen–Feldman sums in our DFT code (100 atoms): 448 s on 16 vCPUs (AMD EPYC)."]}